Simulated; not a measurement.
{"formula": "Na2Cu2PoO6", "space_group": "C2/m", "property": "relaxed structure and formation energy", "method": {"name": "r²SCAN", "program": "our DFT code", "known_error": "On oxides and halides in our tests, it missed measured formation enthalpies by 0.07 eV per atom and volumes by 1% on average."}, "notes": ["A learned potential took the relaxation's first steps, and DFT finished it. No distortion of lower symmetry was looked for, except any that an order of spins or orbitals brings, so the crystal may be unstable against one.", "The values with spin–orbit coupling rest on a further run, with no atom moved and the spins started along c. All the others leave it out. In our tests on six compounds, our DFT code and VASP differed by 0.01 eV per atom on average in the coupling's effect on the formation energy.", "The hull is built from a list of measured and predicted phases of these elements, in the same method. Most of those were relaxed by a learned potential and then loosely by DFT, which in a few left the potential's cell as it was.", "In our tests the cohesive energies of 22 transition metals missed by 0.4 eV per atom on average, and a compound carries its elements' errors in proportion.", "Without spin–orbit coupling, which lowers free atoms of Tl, Pb, Bi and Po, the cohesive energy is too high.", "The density takes Po's mass number as 209.", "A label such as O1 counts that element's sites, in the structure's order.", "The formation energy is relative to bcc Na, fcc Cu, simple cubic Po and O₂ molecules.", "Our list of phases has no other structure of this formula, so none was compared.", "Nearly all the compounds of Po from which the hull is built are copies of like elements' compounds, so a missing competing phase is likelier than usual.", "Polonium has no stable isotope, so this crystal is radioactive.", "Its gap is called direct or indirect in the zone of the magnetic cell, which is twice as large as the crystal's primitive cell and folds its bands.", "r²SCAN can choose the wrong magnetic order, or give one to a crystal that really has none."], "caution": "Some of these results are doubtful; see the notes after them.", "values": {"formation_energy_eV_per_atom": -1.09, "energy_above_hull_meV_per_atom": 49, "cohesive_energy_eV_per_atom": 3.74, "band_gap_eV": 0.92, "gap_is_direct": false, "least_direct_gap_eV": 1.05, "density_g_per_cm3": 5.51, "volume_Å3_per_atom": 13.1, "magnetic_order": "antiferromagnetic", "kind_of_order_is_decided_in_this_method": true, "net_moment_μB_per_formula_unit": 0.0, "formation_energy_with_spin_orbit_eV_per_atom": -1.026, "band_gap_with_spin_orbit_eV": 0.95, "dimensions_of_bonding": 3, "is_polar": false, "nearest_neighbours_Å": {"Cu–O": 1.95, "Po–O": 2.04, "Na–O": 2.27}, "neighbours": {"Na": "6 O (2 at 2.27, 2 at 2.38 and 2 at 2.57 Å)", "Cu": "6 O (2 at 1.95, 2 at 1.98 and 2 at 2.72 Å)", "Po": "6 O (4 at 2.04 and 2 at 2.13 Å) [PoO₆ octahedron, angles 81 to 99°]", "O1": "2 Cu at 1.98 Å, 1 Po at 2.13 Å and 2 Na at 2.57 Å", "O2": "2 Cu at 1.95 and 2.72 Å, 1 Po at 2.04 Å and 2 Na at 2.27 and 2.38 Å"}, "shortest_distances_of_other_pairs_Å": {"Cu–Cu": 2.87, "Cu–Po": 2.97, "Na–Na": 3.19, "Na–Cu": 3.23, "Na–Po": 3.44}, "lowest_mixture_of_other_formulas": [{"formula": "NaCuO2", "space_group": "C2/m", "share_of_atoms": 0.727, "formation_energy_eV_per_atom": -1.158, "structure_is_from": "the Materials Project"}, {"formula": "PoO2", "space_group": "Pbca", "share_of_atoms": 0.273, "formation_energy_eV_per_atom": -1.09, "structure_is_by_analogy": true}], "energy_above_that_mixture_meV_per_atom": 49}, "structure": {"cell": {"a": 5.957, "b": 8.818, "c": 6.052, "beta": 115}, "sites": [["Na", "4g", 0, 0.1858, 0], ["Cu", "4h", 0, 0.3373, 0.5], ["Po", "2c", 0, 0, 0.5], ["O", "4i", 0.2565, 0, 0.3394], ["O", "8j", 0.1865, 0.1752, 0.7212]], "relaxed_in": "r²SCAN", "before_relaxation": {"source": "a guess, made by putting other elements into another crystal's structure, with its cell estimated from like compounds, by learned potentials and a fit to DFT's volumes", "space_group": "C2/m", "cell": {"a": 5.889, "b": 8.923, "c": 6.015, "beta": 114.78}, "sites": [["Na", "4g", 0, 0.1863, 0], ["Cu", "4h", 0, 0.3358, 0.5], ["Po", "2c", 0, 0, 0.5], ["O", "4i", 0.264, 0, 0.34], ["O", "8j", 0.1857, 0.1785, 0.7201]]}}, "notes_on_the_results": {"notes": ["Through its 6 O, Na shares edges with 3 Na, 4 Cu and 2 Po, and corners with 4 Cu and 2 Po. Through its 6 O, Cu shares edges with 4 Na, 3 Cu and 3 Po, and corners with 4 Na. Through its 6 O, Po shares edges with 4 Na and 6 Cu, and corners with 4 Na.", "The PoO₂ in the mixture lies 73 meV per atom below a measured form, which is in space group Fm-3m (COD 1534201).", "The relaxed crystal is itself among the listed phases, one built by analogy with a form of Na₂Cu₂TeO₆.", "Without a U, the gap in r²SCAN of a compound with moments on an open d shell can be several times too narrow."]}, "run_times": {"relaxation_and_ground_state": ["The learned potential PET-MAD, first guess at the structure, which DFT may not use (11 atoms): 12 s on 4 vCPUs (AMD EPYC).", "Our DFT code, r²SCAN single point, 8 runs (11 atoms): from 12 s (84 k-points, light settings) to 63 s (84 k-points, spin-polarised, light settings) on 4 vCPUs (Intel Xeon), summing to 4.2 min.", "Our DFT code, r²SCAN single point, 14 runs (spin-polarised): from 12 s (22 atoms, 48 k-points, light settings) to 57 s (22 atoms, 144 k-points) on 16 vCPUs, summing to 5.7 min.", "Our DFT code, r²SCAN relaxation (11 atoms, 150 k-points, spin-polarised, 9 steps): 1.7 min on 16 vCPUs (Intel Xeon).", "Our DFT code, r²SCAN single point with band energies, 4 runs (22 atoms, spin-polarised): from 46 s (48 k-points, bands at 15 k-points) to 1.9 min (144 k-points, bands at 275 k-points) on 16 vCPUs, summing to 6.2 min.", "Our DFT code, r²SCAN+SOC single point with band energies (22 atoms, 48 k-points, bands at 15 k-points): 3.9 min on 16 vCPUs (Intel Xeon).", "Together these used 5.0 vCPU-hours."]}}